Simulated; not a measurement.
{"material": "amorphous Al₁O₀.₆N₀.₆ on Ge", "family": "amorphous insulators on silicon, germanium and other cubic channels", "design": {"channel": "Ge", "host": "Al", "guest": "Al", "share": 0.2, "nitrogen": 0.5}, "what": "one periodic stack of amorphous Al₁O₀.₆N₀.₆ and Ge(001), with two interfaces", "formula": "Al76Ge88N52O52", "method": "A stack is periodic, with two abrupt interfaces on Ge(001), and has no native oxide, interlayer, hydrogen or fixed charge. The insulator has just enough extra anions to take the electrons of the faces' cut bonds. The insulator was melted and quenched between the faces by the learned potential PET-MAD, with every mass set to 25 u, under restraints that keep the channel whole, its back bonds free of anions, the anions apart and the film unpolarised. Then r²SCAN relaxed it for up to about eight steps at one k-point, with the channel's inner planes held, and lined up the two sides by the potentials at their atoms. The insulator's edges are medians over 6 cells of the glass alone, which PET-MAD quenched and r²SCAN relaxed. They are from PBE0 with 1/ε∞ of exact exchange, in one snapshot of PET-MAD's zero-point and 300 K vibrations. The channel's edges are HSE06's at r²SCAN's lattice, with the valence edge raised as spin–orbit coupling raises r²SCAN's. The code is our DFT code, but for the channel's lattice and spin–orbit shift and the glass's ε∞, which are VASP's.", "check_against_measurements": {"summary": "This method failed its check, against internal photoemission from one group on 12 channels and photoemission from seven groups on silicon. Between channels, a change in the insulator's conduction edge over the channel's valence edge was 0.68 eV off (root mean square), where 0.5 was allowed and predicting no change gives 0.70. A change of insulator was 0.69 eV off for electrons, against 0.64, and 0.87 for holes, against 0.92. Without silica, both were about twice as far off as predicting no change. Against internal photoemission, the conduction edges of insulators other than silica lay 0.5 eV too low on silicon, on average, and 0.5 eV too high on germanium. Barriers for holes were 0.7 eV too high on average, and Al₂O₃'s and HfO₂'s on silicon 0.9 to 2.3 eV too high. Nine of the alloy channels weren't compared, SiGe among them. The channel's gap, which the barrier for electrons subtracts, is unchecked, as are the density, the permittivity and the bonds.", "properties": {}}, "caveats": ["The potential feels no long-range field, and it sets where the ions near the interface end up, and so the interface's dipole. Melting eight pairs again in r²SCAN moved their mean barriers by up to 0.7 eV, and the standard errors leave that out.", "A stack has a gap if r²SCAN gives it over 0.3 eV at its one k-point. The others are averaged in, and the mean is unsound if they are the majority.", "By our own rule, a cell is partly crystallised if its cations' strongest Bragg peak is over half a perfect crystal's. Glassy ones have 0.15 to 0.4 of it, and some lie between.", "The hybrid's gaps of these glasses can miss those of real films by about 2 eV either way. Silica's is 9.9 eV against a measured 8.9 (Afanas'ev and Stesmans, 2000)."], "against_photoemission": "This very pair wasn't compared. In the check's Al₂O₃ on Ge, the insulator's conduction edge over the channel's valence edge is 0.58 eV above one group's measured value, and the barrier for holes is 0.48 eV above what follows from that group's gap of the insulator. Nitrogen moves the valence edge, and this design may miss by another amount.", "this_stack": {"electron_barrier_ev": 1.448, "hole_barrier_ev": 2.629, "r2scan_gap_at_one_k_point_ev": 0.352}, "mean_of_all_stacks": {"electron_barrier_ev": null, "hole_barrier_ev": null, "percent_with_a_gap": 20.0}, "partly_crystallised": false, "strongest_bragg_peak_of_the_cations": 0.176, "mean_atom_of_the_channel_faces": {"bonds_to_insulator_anions": 1.875, "bonds_to_insulator_cations": 0.188, "bonds_along_the_face": 0.125, "share_with_under_four_bonds": 0.0}, "largest_force_left_ev_angstrom": 0.088, "quench_ps": 13.8, "structure_from_learned_potential": {"lattice_angstrom": [[11.361, 0.0, 0.0], [0.0, 11.361, 0.0], [0.0, 0.0, 31.987]], "sites_fractional": [["Ge", 0.0675, 0.0655, 0.4379], ["Ge", 0.2315, 0.2233, 0.439], ["Ge", 0.9952, 0.5319, 0.4445], ["Ge", 0.203, 0.7294, 0.4502], ["Ge", 0.5041, 0.0209, 0.4289], ["Ge", 0.7025, 0.2278, 0.4445], ["Ge", 0.4638, 0.5256, 0.4579], ["Ge", 0.7329, 0.7678, 0.4503], ["Ge", 0.1206, 0.3839, 0.4034], ["Ge", 0.3709, 0.1401, 0.3898], ["Ge", 0.13, 0.8842, 0.4011], ["Ge", 0.36, 0.6386, 0.4022], ["Ge", 0.6097, 0.3956, 0.4055], ["Ge", 0.8742, 0.1318, 0.4049], ["Ge", 0.6303, 0.88, 0.3957], ["Ge", 0.8596, 0.6398, 0.4006], ["Ge", 0.998, 0.2557, 0.3575], ["Ge", 0.2518, 0.999, 0.353], ["Ge", 0.9982, 0.7563, 0.3574], ["Ge", 0.2511, 0.5, 0.357], ["Ge", 0.507, 0.2655, 0.3543], ["Ge", 0.7598, 0.0042, 0.3555], ["Ge", 0.4985, 0.7505, 0.3565], ["Ge", 0.7462, 0.5014, 0.3574], ["Ge", 0.125, 0.125, 0.3108], ["Ge", 0.375, 0.375, 0.3108], ["Ge", 0.125, 0.625, 0.3108], ["Ge", 0.375, 0.875, 0.3108], ["Ge", 0.625, 0.125, 0.3108], ["Ge", 0.875, 0.375, 0.3108], ["Ge", 0.625, 0.625, 0.3108], ["Ge", 0.875, 0.875, 0.3108], ["Ge", 0.0, 0.0, 0.2664], ["Ge", 0.25, 0.25, 0.2664], ["Ge", 0.0, 0.5, 0.2664], ["Ge", 0.25, 0.75, 0.2664], ["Ge", 0.5, 0.0, 0.2664], ["Ge", 0.75, 0.25, 0.2664], ["Ge", 0.5, 0.5, 0.2664], ["Ge", 0.75, 0.75, 0.2664], ["Ge", 0.125, 0.375, 0.222], ["Ge", 0.375, 0.125, 0.222], ["Ge", 0.125, 0.875, 0.222], ["Ge", 0.375, 0.625, 0.222], ["Ge", 0.625, 0.375, 0.222], ["Ge", 0.875, 0.125, 0.222], ["Ge", 0.625, 0.875, 0.222], ["Ge", 0.875, 0.625, 0.222], ["Ge", 0.0, 0.25, 0.1776], ["Ge", 0.25, 0.0, 0.1776], ["Ge", 0.0, 0.75, 0.1776], ["Ge", 0.25, 0.5, 0.1776], ["Ge", 0.5, 0.25, 0.1776], ["Ge", 0.75, 0.0, 0.1776], ["Ge", 0.5, 0.75, 0.1776], ["Ge", 0.75, 0.5, 0.1776], ["Ge", 0.125, 0.125, 0.1332], ["Ge", 0.375, 0.375, 0.1332], ["Ge", 0.125, 0.625, 0.1332], ["Ge", 0.375, 0.875, 0.1332], ["Ge", 0.625, 0.125, 0.1332], ["Ge", 0.875, 0.375, 0.1332], ["Ge", 0.625, 0.625, 0.1332], ["Ge", 0.875, 0.875, 0.1332], ["Ge", 0.0079, 0.0028, 0.0872], ["Ge", 0.2558, 0.248, 0.0875], ["Ge", 0.9999, 0.4973, 0.09], ["Ge", 0.2621, 0.742, 0.0889], ["Ge", 0.5057, 0.0, 0.0879], ["Ge", 0.753, 0.2479, 0.0845], ["Ge", 0.5048, 0.4982, 0.0843], ["Ge", 0.7577, 0.7386, 0.0916], ["Ge", 0.1306, 0.3822, 0.0464], ["Ge", 0.3858, 0.1275, 0.0416], ["Ge", 0.1508, 0.8798, 0.0472], ["Ge", 0.379, 0.6247, 0.0374], ["Ge", 0.6378, 0.3797, 0.0354], ["Ge", 0.8917, 0.1286, 0.0395], ["Ge", 0.643, 0.8683, 0.0501], ["Ge", 0.8725, 0.6125, 0.044], ["Ge", 0.0285, 0.26, 0.9947], ["Ge", 0.3093, 0.9591, 0.9989], ["Ge", 0.0084, 0.7539, 0.0147], ["Ge", 0.1895, 0.5492, 0.9984], ["Ge", 0.4936, 0.2617, 0.9917], ["Ge", 0.7874, 0.965, 0.0041], ["Ge", 0.5287, 0.7537, 0.001], ["Ge", 0.8218, 0.4494, 0.9879], ["Al", 0.8424, 0.3844, 0.7049], ["O", 0.0892, 0.0433, 0.4953], ["Al", 0.2646, 0.594, 0.6758], ["O", 0.8406, 0.1831, 0.6129], ["Al", 0.0404, 0.5618, 0.8296], ["N", 0.276, 0.4587, 0.8704], ["Al", 0.569, 0.9076, 0.8513], ["N", 0.5545, 0.6712, 0.7524], ["Al", 0.4951, 0.206, 0.5871], ["N", 0.5201, 0.475, 0.8235], ["O", 0.4959, 0.4998, 0.6208], ["N", 0.7451, 0.2901, 0.4927], ["O", 0.6244, 0.7923, 0.8187], ["Al", 0.8174, 0.9313, 0.7101], ["N", 0.0462, 0.1548, 0.745], ["O", 0.4322, 0.2666, 0.6332], ["N", 0.058, 0.3887, 0.6109], ["N", 0.4429, 0.8777, 0.9812], ["Al", 0.5987, 0.1087, 0.799], ["N", 0.871, 0.3199, 0.7579], ["O", 0.8698, 0.7037, 0.5456], ["O", 0.5012, 0.1664, 0.6976], ["Al", 0.6313, 0.538, 0.7323], ["Al", 0.7179, 0.6407, 0.9237], ["Al", 0.4726, 0.2108, 0.89], ["N", 0.4999, 0.3317, 0.5482], ["N", 0.2768, 0.5899, 0.7351], ["Al", 0.0332, 0.3286, 0.7459], ["N", 0.0471, 0.5631, 0.8892], ["N", 0.784, 0.4097, 0.5659], ["N", 0.8991, 0.7968, 0.6728], ["Al", 0.2298, 0.0875, 0.5214], ["O", 0.6277, 0.1877, 0.9786], ["Al", 0.4066, 0.693, 0.73], ["N", 0.5274, 0.425, 0.7087], ["Al", 0.2668, 0.9454, 0.7235], ["Al", 0.664, 0.8716, 0.6345], ["Al", 0.9594, 0.3168, 0.8408], ["Al", 0.1419, 0.3344, 0.6621], ["O", 0.7898, 0.862, 0.489], ["Al", 0.8324, 0.862, 0.5415], ["N", 0.8139, 0.3918, 0.8469], ["Al", 0.1506, 0.0581, 0.6131], ["N", 0.2826, 0.7451, 0.9018], ["N", 0.6956, 0.0189, 0.8351], ["N", 0.7787, 0.9167, 0.5957], ["Al", 0.9085, 0.3193, 0.5913], ["Al", 0.8104, 0.6588, 0.6645], ["N", 0.7864, 0.8205, 0.7528], ["N", 0.3962, 0.2811, 0.9429], ["O", 0.496, 0.1962, 0.8337], ["O", 0.0698, 0.3195, 0.8794], ["N", 0.6212, 0.2586, 0.7731], ["Al", 0.3609, 0.519, 0.8244], ["O", 0.9988, 0.376, 0.6926], ["O", 0.9069, 0.6205, 0.8099], ["Al", 0.3722, 0.858, 0.5001], ["Al", 0.6292, 0.8133, 0.7632], ["Al", 0.8174, 0.094, 0.8643], ["N", 0.1118, 0.6328, 0.5638], ["Al", 0.5564, 0.6443, 0.8162], ["N", 0.2872, 0.9996, 0.9417], ["O", 0.5874, 0.3384, 0.8944], ["Al", 0.002, 0.6367, 0.5206], ["N", 0.681, 0.99, 0.6756], ["N", 0.4102, 0.6777, 0.8381], ["N", 0.9399, 0.8771, 0.8142], ["O", 0.4058, 0.9247, 0.4539], ["Al", 0.78, 0.5492, 0.8316], ["O", 0.6118, 0.6856, 0.9605], ["O", 0.7735, 0.5306, 0.6985], ["N", 0.1515, 0.148, 0.5668], ["O", 0.4561, 0.5435, 0.9164], ["Al", 0.9038, 0.1578, 0.7695], ["Al", 0.043, 0.5616, 0.6128], ["N", 0.1858, 0.938, 0.8548], ["N", 0.1864, 0.1515, 0.6603], ["N", 0.2787, 0.7309, 0.499], ["Al", 0.5948, 0.2795, 0.716], ["N", 0.915, 0.0372, 0.6763], ["O", 0.9147, 0.9988, 0.888], ["O", 0.1357, 0.2084, 0.9586], ["Al", 0.7454, 0.3547, 0.7918], ["N", 0.4046, 0.6924, 0.67], ["Al", 0.2072, 0.728, 0.6003], ["N", 0.6216, 0.6237, 0.572], ["Al", 0.2048, 0.3436, 0.8359], ["O", 0.8793, 0.0314, 0.5391], ["O", 0.0518, 0.7256, 0.7439], ["O", 0.8808, 0.5879, 0.6199], ["O", 0.6678, 0.7166, 0.6511], ["Al", 0.0045, 0.6838, 0.9246], ["O", 0.6245, 0.685, 0.4769], ["Al", 0.2658, 0.1642, 0.9347], ["N", 0.3874, 0.9745, 0.6836], ["O", 0.2063, 0.4624, 0.9498], ["Al", 0.3623, 0.3413, 0.5111], ["Al", 0.0636, 0.0729, 0.6958], ["O", 0.2453, 0.4195, 0.5397], ["O", 0.3164, 0.1663, 0.8817], ["N", 0.4132, 0.9485, 0.8371], ["N", 0.0762, 0.6501, 0.9771], ["O", 0.3397, 0.6511, 0.5849], ["N", 0.318, 0.8164, 0.7561], ["Al", 0.4851, 0.3298, 0.8017], ["N", 0.042, 0.8361, 0.9133], ["Al", 0.4378, 0.6975, 0.8969], ["O", 0.6446, 0.1622, 0.5704], ["Al", 0.6745, 0.1029, 0.9375], ["N", 0.95, 0.3727, 0.962], ["Al", 0.2757, 0.5946, 0.5375], ["Al", 0.4139, 0.9245, 0.577], ["N", 0.5566, 0.9702, 0.7602], ["N", 0.1725, 0.651, 0.8209], ["Al", 0.9251, 0.7559, 0.7787], ["Al", 0.4362, 0.407, 0.6594], ["Al", 0.3737, 0.1301, 0.6585], ["Al", 0.7444, 0.3501, 0.8985], ["Al", 0.3418, 0.4311, 0.9227], ["Al", 0.3046, 0.8134, 0.8435], ["N", 0.0649, 0.6655, 0.4656], ["O", 0.4244, 0.0712, 0.6005], ["N", 0.3293, 0.3815, 0.7913], ["Al", 0.2768, 0.0656, 0.838], ["N", 0.2862, 0.208, 0.4921], ["Al", 0.0244, 0.9122, 0.8595], ["Al", 0.2989, 0.4287, 0.7361], ["Al", 0.1977, 0.1772, 0.7649], ["O", 0.739, 0.2687, 0.6865], ["O", 0.0503, 0.943, 0.6079], ["N", 0.6688, 0.6039, 0.8695], ["N", 0.7526, 0.9706, 0.9493], ["Al", 0.5392, 0.0168, 0.7054], ["N", 0.9341, 0.504, 0.4954], ["O", 0.5232, 0.8352, 0.8993], ["Al", 0.8894, 0.8892, 0.9306], ["Al", 0.6636, 0.3021, 0.541], ["O", 0.7155, 0.5075, 0.7804], ["Al", 0.1963, 0.8827, 0.9116], ["Al", 0.9177, 0.9189, 0.6338], ["O", 0.2851, 0.8696, 0.6093], ["Al", 0.007, 0.1194, 0.5355], ["O", 0.9051, 0.1734, 0.8262], ["O", 0.4897, 0.8337, 0.5359], ["N", 0.133, 0.6687, 0.6509], ["Al", 0.5583, 0.4847, 0.878], ["Al", 0.4504, 0.9475, 0.9296], ["O", 0.3196, 0.97, 0.5338], ["Al", 0.7883, 0.1301, 0.6649], ["N", 0.4471, 0.5628, 0.5151], ["Al", 0.0642, 0.4242, 0.9208], ["Al", 0.868, 0.3732, 0.5138], ["Al", 0.3873, 0.8435, 0.6522], ["O", 0.8075, 0.0471, 0.7557], ["Al", 0.1979, 0.6987, 0.7675], ["Al", 0.5527, 0.6917, 0.5259], ["O", 0.8487, 0.7229, 0.926], ["Al", 0.7748, 0.0759, 0.5776], ["O", 0.918, 0.8688, 0.989], ["O", 0.5136, 0.8492, 0.6167], ["O", 0.0604, 0.4061, 0.8063], ["O", 0.186, 0.1955, 0.8195], ["Al", 0.5264, 0.6581, 0.6257], ["Al", 0.0546, 0.7741, 0.6896], ["Al", 0.4056, 0.9456, 0.7806], ["N", 0.2781, 0.4301, 0.6717], ["O", 0.5347, 0.0746, 0.9117], ["O", 0.381, 0.3939, 0.4595], ["O", 0.1275, 0.9208, 0.6987], ["N", 0.9781, 0.2767, 0.5385], ["Al", 0.1288, 0.3216, 0.5612], ["O", 0.1864, 0.3172, 0.7341], ["O", 0.7547, 0.4808, 0.9358], ["Al", 0.5129, 0.4925, 0.5651], ["N", 0.2953, 0.0558, 0.7652], ["Al", 0.8013, 0.9363, 0.7975], ["Al", 0.2061, 0.6144, 0.8774], ["O", 0.5966, 0.1161, 0.4596], ["O", 0.7654, 0.1942, 0.9033], ["Al", 0.7803, 0.5791, 0.5739]]}, "structure_after_r2scan": {"lattice_angstrom": [[11.361, 0.0, 0.0], [0.0, 11.361, 0.0], [0.0, 0.0, 31.987]], "sites_fractional": [["Ge", 0.0631, 0.0617, 0.4372], ["Ge", 0.2274, 0.2182, 0.4389], ["Ge", 0.9856, 0.5242, 0.445], ["Ge", 0.1973, 0.7231, 0.4506], ["Ge", 0.4963, 0.0166, 0.4297], ["Ge", 0.693, 0.222, 0.447], ["Ge", 0.4625, 0.5126, 0.4567], ["Ge", 0.7282, 0.7632, 0.4506], ["Ge", 0.1157, 0.3803, 0.4046], ["Ge", 0.3667, 0.1371, 0.3898], ["Ge", 0.1232, 0.879, 0.4003], ["Ge", 0.3609, 0.6318, 0.4015], ["Ge", 0.6101, 0.3892, 0.4041], ["Ge", 0.8686, 0.1294, 0.4049], ["Ge", 0.6257, 0.8779, 0.3969], ["Ge", 0.8554, 0.6364, 0.4009], ["Ge", 0.9954, 0.2532, 0.3577], ["Ge", 0.2484, 0.995, 0.3529], ["Ge", 0.9944, 0.7511, 0.3571], ["Ge", 0.2466, 0.4967, 0.3575], ["Ge", 0.5036, 0.2621, 0.3543], ["Ge", 0.7556, 0.0016, 0.356], ["Ge", 0.4965, 0.7486, 0.3563], ["Ge", 0.7442, 0.4996, 0.3566], ["Ge", 0.125, 0.125, 0.3108], ["Ge", 0.375, 0.375, 0.3108], ["Ge", 0.125, 0.625, 0.3108], ["Ge", 0.375, 0.875, 0.3108], ["Ge", 0.625, 0.125, 0.3108], ["Ge", 0.875, 0.375, 0.3108], ["Ge", 0.625, 0.625, 0.3108], ["Ge", 0.875, 0.875, 0.3108], ["Ge", 0.0, 0.0, 0.2664], ["Ge", 0.25, 0.25, 0.2664], ["Ge", 0.0, 0.5, 0.2664], ["Ge", 0.25, 0.75, 0.2664], ["Ge", 0.5, 0.0, 0.2664], ["Ge", 0.75, 0.25, 0.2664], ["Ge", 0.5, 0.5, 0.2664], ["Ge", 0.75, 0.75, 0.2664], ["Ge", 0.125, 0.375, 0.222], ["Ge", 0.375, 0.125, 0.222], ["Ge", 0.125, 0.875, 0.222], ["Ge", 0.375, 0.625, 0.222], ["Ge", 0.625, 0.375, 0.222], ["Ge", 0.875, 0.125, 0.222], ["Ge", 0.625, 0.875, 0.222], ["Ge", 0.875, 0.625, 0.222], ["Ge", 0.0, 0.25, 0.1776], ["Ge", 0.25, 0.0, 0.1776], ["Ge", 0.0, 0.75, 0.1776], ["Ge", 0.25, 0.5, 0.1776], ["Ge", 0.5, 0.25, 0.1776], ["Ge", 0.75, 0.0, 0.1776], ["Ge", 0.5, 0.75, 0.1776], ["Ge", 0.75, 0.5, 0.1776], ["Ge", 0.125, 0.125, 0.1332], ["Ge", 0.375, 0.375, 0.1332], ["Ge", 0.125, 0.625, 0.1332], ["Ge", 0.375, 0.875, 0.1332], ["Ge", 0.625, 0.125, 0.1332], ["Ge", 0.875, 0.375, 0.1332], ["Ge", 0.625, 0.625, 0.1332], ["Ge", 0.875, 0.875, 0.1332], ["Ge", 0.0071, 0.0012, 0.0881], ["Ge", 0.2559, 0.2471, 0.0883], ["Ge", 0.9983, 0.4972, 0.0905], ["Ge", 0.2617, 0.7408, 0.0894], ["Ge", 0.5048, 0.9987, 0.0884], ["Ge", 0.7512, 0.2465, 0.0854], ["Ge", 0.5032, 0.4979, 0.085], ["Ge", 0.756, 0.7384, 0.0921], ["Ge", 0.1266, 0.3774, 0.0479], ["Ge", 0.3791, 0.1208, 0.042], ["Ge", 0.1452, 0.8744, 0.0481], ["Ge", 0.3743, 0.6194, 0.0375], ["Ge", 0.6303, 0.3736, 0.0367], ["Ge", 0.8854, 0.1222, 0.0407], ["Ge", 0.6376, 0.8636, 0.0504], ["Ge", 0.867, 0.6092, 0.0446], ["Ge", 0.0206, 0.2542, 0.9989], ["Ge", 0.3031, 0.9507, 0.0004], ["Ge", 0.0036, 0.7478, 0.0163], ["Ge", 0.1824, 0.5404, 0.9994], ["Ge", 0.4882, 0.2522, 0.9927], ["Ge", 0.7823, 0.958, 0.0055], ["Ge", 0.5231, 0.747, 0.0022], ["Ge", 0.8103, 0.4429, 0.9897], ["Al", 0.8311, 0.3701, 0.7039], ["O", 0.0782, 0.0371, 0.4947], ["Al", 0.2572, 0.5777, 0.6772], ["O", 0.8314, 0.176, 0.6131], ["Al", 0.031, 0.5515, 0.832], ["N", 0.2665, 0.4448, 0.8712], ["Al", 0.5567, 0.8951, 0.852], ["N", 0.5461, 0.6567, 0.7538], ["Al", 0.4794, 0.1989, 0.5877], ["N", 0.5131, 0.4635, 0.8247], ["O", 0.495, 0.4864, 0.6254], ["N", 0.7244, 0.2887, 0.4954], ["O", 0.6132, 0.7811, 0.8194], ["Al", 0.8088, 0.92, 0.7111], ["N", 0.0366, 0.1323, 0.7455], ["O", 0.4209, 0.2542, 0.6352], ["N", 0.0499, 0.3807, 0.6084], ["N", 0.4359, 0.8703, 0.9825], ["Al", 0.5876, 0.0956, 0.8002], ["N", 0.866, 0.3039, 0.757], ["O", 0.8606, 0.6998, 0.5474], ["O", 0.49, 0.1521, 0.6992], ["Al", 0.6237, 0.5236, 0.7338], ["Al", 0.7085, 0.6291, 0.9248], ["Al", 0.4618, 0.1991, 0.8915], ["N", 0.4793, 0.3305, 0.5512], ["N", 0.2681, 0.5764, 0.7363], ["Al", 0.0202, 0.2967, 0.7389], ["N", 0.0375, 0.552, 0.8915], ["N", 0.7721, 0.4051, 0.5673], ["N", 0.8942, 0.7867, 0.6727], ["Al", 0.2188, 0.0791, 0.521], ["O", 0.6208, 0.1781, 0.9792], ["Al", 0.3985, 0.6789, 0.731], ["N", 0.5203, 0.4101, 0.7112], ["Al", 0.2598, 0.9303, 0.7227], ["Al", 0.6573, 0.8641, 0.6349], ["Al", 0.9531, 0.3042, 0.8448], ["Al", 0.1327, 0.3221, 0.6574], ["O", 0.7886, 0.8568, 0.489], ["Al", 0.824, 0.8577, 0.5419], ["N", 0.8044, 0.3778, 0.8475], ["Al", 0.1296, 0.066, 0.6115], ["N", 0.2713, 0.7316, 0.9034], ["N", 0.6846, 0.0058, 0.8364], ["N", 0.7702, 0.9121, 0.5962], ["Al", 0.8968, 0.3131, 0.5902], ["Al", 0.8066, 0.6481, 0.6653], ["N", 0.777, 0.8065, 0.7533], ["N", 0.3869, 0.2701, 0.9445], ["O", 0.4853, 0.1853, 0.8348], ["O", 0.0462, 0.2987, 0.8874], ["N", 0.6149, 0.2444, 0.7745], ["Al", 0.3551, 0.5075, 0.8257], ["O", 0.9862, 0.3524, 0.6884], ["O", 0.8981, 0.6079, 0.811], ["Al", 0.3633, 0.8533, 0.5009], ["Al", 0.6189, 0.8003, 0.7638], ["Al", 0.8078, 0.0818, 0.8652], ["N", 0.104, 0.6218, 0.5631], ["Al", 0.5476, 0.6326, 0.8176], ["N", 0.2762, 0.9877, 0.9432], ["O", 0.5776, 0.3269, 0.8959], ["Al", 0.9911, 0.6308, 0.5208], ["N", 0.6722, 0.9792, 0.677], ["N", 0.4005, 0.6653, 0.8392], ["N", 0.93, 0.8634, 0.8151], ["O", 0.3978, 0.9221, 0.4555], ["Al", 0.7711, 0.5349, 0.832], ["O", 0.6035, 0.6738, 0.9621], ["O", 0.7668, 0.5178, 0.6987], ["N", 0.138, 0.1488, 0.5646], ["O", 0.4458, 0.5323, 0.9172], ["Al", 0.8955, 0.1408, 0.7714], ["Al", 0.0331, 0.5515, 0.6116], ["N", 0.174, 0.9245, 0.8568], ["N", 0.1724, 0.1447, 0.6599], ["N", 0.2715, 0.7246, 0.4998], ["Al", 0.5856, 0.264, 0.7173], ["N", 0.9045, 0.0258, 0.677], ["O", 0.9033, 0.9854, 0.889], ["O", 0.1297, 0.1939, 0.9653], ["Al", 0.7419, 0.3386, 0.7923], ["N", 0.4002, 0.6761, 0.6707], ["Al", 0.2108, 0.6974, 0.5995], ["N", 0.605, 0.6167, 0.5741], ["Al", 0.2007, 0.3348, 0.8333], ["O", 0.8672, 0.0274, 0.539], ["O", 0.0432, 0.7124, 0.7438], ["O", 0.8723, 0.5785, 0.6201], ["O", 0.6645, 0.7086, 0.6533], ["Al", 0.9949, 0.6725, 0.9267], ["O", 0.6224, 0.6797, 0.4781], ["Al", 0.2552, 0.1533, 0.9376], ["N", 0.3779, 0.9593, 0.6826], ["O", 0.1966, 0.4519, 0.9509], ["Al", 0.3549, 0.3307, 0.5097], ["Al", 0.0546, 0.0561, 0.6952], ["O", 0.2293, 0.4119, 0.5332], ["O", 0.3066, 0.1532, 0.8846], ["N", 0.3997, 0.936, 0.8382], ["N", 0.0698, 0.6416, 0.9789], ["O", 0.3332, 0.6011, 0.5819], ["N", 0.3089, 0.8026, 0.7565], ["Al", 0.4789, 0.3188, 0.8023], ["N", 0.0313, 0.824, 0.9149], ["Al", 0.4262, 0.6858, 0.8977], ["O", 0.6301, 0.1601, 0.5722], ["Al", 0.6648, 0.0906, 0.9385], ["N", 0.9405, 0.367, 0.9669], ["Al", 0.2587, 0.5793, 0.5319], ["Al", 0.4056, 0.9134, 0.5776], ["N", 0.5452, 0.9563, 0.7613], ["N", 0.1627, 0.6454, 0.8231], ["Al", 0.9165, 0.7425, 0.7791], ["Al", 0.4289, 0.3927, 0.6622], ["Al", 0.3641, 0.1152, 0.6582], ["Al", 0.7348, 0.3369, 0.8993], ["Al", 0.3319, 0.4187, 0.9237], ["Al", 0.2873, 0.7964, 0.8441], ["N", 0.0654, 0.6501, 0.4672], ["O", 0.4106, 0.0612, 0.6013], ["N", 0.3226, 0.3716, 0.7923], ["Al", 0.2665, 0.052, 0.8423], ["N", 0.2811, 0.1962, 0.4918], ["Al", 0.0128, 0.8984, 0.8609], ["Al", 0.2833, 0.4141, 0.7376], ["Al", 0.1858, 0.1594, 0.7668], ["O", 0.7277, 0.2548, 0.6872], ["O", 0.0408, 0.9438, 0.6078], ["N", 0.6614, 0.5918, 0.8703], ["N", 0.7442, 0.9595, 0.951], ["Al", 0.5285, 0.0031, 0.7062], ["N", 0.9162, 0.5029, 0.4956], ["O", 0.5121, 0.823, 0.9002], ["Al", 0.8799, 0.8777, 0.9322], ["Al", 0.6454, 0.306, 0.544], ["O", 0.7098, 0.4906, 0.7806], ["Al", 0.1851, 0.8696, 0.9135], ["Al", 0.9099, 0.9106, 0.6334], ["O", 0.2881, 0.8336, 0.6069], ["Al", 0.993, 0.1165, 0.5329], ["O", 0.8956, 0.1621, 0.8273], ["O", 0.4802, 0.8249, 0.5365], ["N", 0.1285, 0.6515, 0.6506], ["Al", 0.5497, 0.4734, 0.8794], ["Al", 0.4397, 0.9359, 0.9305], ["O", 0.3067, 0.9612, 0.5356], ["Al", 0.7778, 0.1181, 0.6647], ["N", 0.4384, 0.5562, 0.512], ["Al", 0.0502, 0.4129, 0.9237], ["Al", 0.8502, 0.3715, 0.5139], ["Al", 0.3831, 0.8263, 0.6516], ["O", 0.7984, 0.0319, 0.7572], ["Al", 0.1881, 0.6856, 0.7684], ["Al", 0.5443, 0.6827, 0.5256], ["O", 0.8393, 0.7106, 0.9289], ["Al", 0.7623, 0.0727, 0.5771], ["O", 0.9128, 0.8628, 0.9906], ["O", 0.5096, 0.843, 0.6177], ["O", 0.0549, 0.3981, 0.8147], ["O", 0.1797, 0.1825, 0.8213], ["Al", 0.5327, 0.641, 0.6298], ["Al", 0.0489, 0.7607, 0.6891], ["Al", 0.3928, 0.9332, 0.7817], ["N", 0.2678, 0.4135, 0.6741], ["O", 0.5245, 0.0631, 0.9132], ["O", 0.3819, 0.3797, 0.4583], ["O", 0.1206, 0.9066, 0.6981], ["N", 0.9626, 0.2733, 0.5366], ["Al", 0.1139, 0.3184, 0.5568], ["O", 0.1723, 0.3033, 0.7391], ["O", 0.7455, 0.4682, 0.9367], ["Al", 0.4719, 0.4973, 0.5688], ["N", 0.2864, 0.0423, 0.7632], ["Al", 0.7901, 0.9213, 0.7986], ["Al", 0.196, 0.5996, 0.8797], ["O", 0.5875, 0.111, 0.4611], ["O", 0.7557, 0.1814, 0.9042], ["Al", 0.7661, 0.5722, 0.5743]]}, "definitions": "The barrier for holes is the channel's valence edge less the insulator's, and that for electrons is the insulator's conduction edge less the channel's. By our own rule, the glass's valence edge passes over one filled level for every 20 anions, which in oxides usually puts it 0.2 to 0.7 eV under the highest, and with nitrogen can put it further. Its conduction edge passes over up to as many empty levels that are spread over fewer than ten atoms.", "notes_on_the_results": {"why_null": "Most of this design's stacks have no gap, so charge can cross their interfaces and pin the line-up. The mean barriers are left null, as are those of each stack with no gap."}, "run_times": ["r²SCAN and HSE06 on the channel's crystal in our DFT code (8 atoms): 44 s on 16 vCPUs (Intel Xeon).", "melt, quench and vibrations of the glass with PET-MAD, 6 runs (132 atoms): 2,852 to 2,933 s each on 4 vCPUs (AMD EPYC).", "r²SCAN relaxation of the glass in our DFT code, 6 runs (132 atoms): 133 to 817 s each on 16 vCPUs (AMD EPYC, Intel Xeon).", "levels of the glass in our DFT code, once with HSE06 and twice with dielectric-dependent PBE0, 6 runs (132 atoms): 118 to 254 s each on 16 vCPUs (AMD EPYC, Intel Xeon).", "melt and quench of the insulator on the channel with PET-MAD, 10 runs (268 atoms): 638 to 1,777 s each on 16 vCPUs (AMD EPYC, Intel Xeon).", "r²SCAN relaxation of the stack in our DFT code, 10 runs (268 atoms): 282 to 607 s each on 16 vCPUs (AMD EPYC, Intel Xeon)."]}